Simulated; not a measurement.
{"formula": "Fe2Mo3O12", "space_group": "P-1", "property": "band gap", "method": {"name": "HSE06, without phonons or spin–orbit coupling", "program": "dft", "known_error": "In our tests on 44 magnetic insulators of 3d metals, HSE06 missed the measured gap, mostly an edge of absorption, by 0.7 eV on average, and was usually too wide."}, "notes": ["Whether the gap is direct is judged in the zone of the magnetic cell, which is twice as large as the crystal's primitive cell and folds its bands.", "Excitations within a partly filled d shell can absorb light far below this gap.", "The remaining notes are on the crystal's structure and ground state.", "r²SCAN+U can choose the wrong magnetic order, or give one to a crystal that really has none."], "caution": "The crystal's structure or ground state is in some doubt; see the notes after the results.", "values": {"band_gap_eV": 3.64, "gap_type": "indirect, but nearly direct", "least_direct_gap_eV": 3.65, "sizes_of_the_largest_moments_within_atomic_spheres_μB": {"Fe": 4.02, "O": 0.12}}, "measured": ["Measured on Fe2(MoO4)3 (monoclinic, P21/c): ordered moment 4.34 μB (for Fe, 2 K, average over the Fe sites, powder neutron diffraction)."], "structure": {"cell": {"a": 6.719, "b": 8.55, "c": 10.334, "alpha": 106.74, "beta": 101.34, "gamma": 110.22}, "sites": [["Fe", "2i", 0.0444, 0.1982, 0.007], ["Fe", "2i", 0.3577, 0.9402, 0.5971], ["Mo", "2i", 0.1685, 0.1189, 0.3324], ["Mo", "2i", 0.1846, 0.6616, 0.2543], ["Mo", "2i", 0.3992, 0.7505, 0.8677], ["O", "2i", 0.0318, 0.7641, 0.1713], ["O", "2i", 0.0754, 0.0642, 0.1379], ["O", "2i", 0.0847, 0.9445, 0.6282], ["O", "2i", 0.1423, 0.4436, 0.143], ["O", "2i", 0.2894, 0.3451, 0.4049], ["O", "2i", 0.2016, 0.7, 0.4348], ["O", "2i", 0.2684, 0.8562, 0.9745], ["O", "2i", 0.2036, 0.5302, 0.7765], ["O", "2i", 0.3595, 0.2472, 0.0238], ["O", "2i", 0.3422, 0.0397, 0.4371], ["O", "2i", 0.4626, 0.8466, 0.7365], ["O", "2i", 0.461, 0.7977, 0.2705]], "relaxed_in": "r²SCAN+U (U = 2.5 eV on Fe and 2.7 eV on Mo)", "starting_structure": "a calculated one from the Materials Project"}, "ground_state": {"method": "r²SCAN+U", "program": "dft", "energy_above_hull_meV_per_atom": 25, "band_gap_eV": 2.68, "magnetic_order": "antiferromagnetic"}, "notes_on_the_results": {"notes": ["The remaining notes are on the crystal's structure and ground state.", "The crystal's relaxation moved far from the starting structure.", "The crystal lies 25 meV per atom above another structure of this formula, one from the Materials Project in space group Pbcn."]}, "run_times": {"this_property": ["HSE06 single point with band energies (68 atoms, 6 k-points, bands at 2 k-points, spin-polarised): 2.9 min on 32 vCPUs (Intel Xeon)."]}}